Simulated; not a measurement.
{"formula": "Hf4AgN2", "space_group": "Cmcm", "property": "optical response and colour of a metal", "method": {"name": "r²SCAN", "program": "dft", "known_error": "In our tests on 21 metals, its reflectance near 633 nm missed the measured one by 4 percentage points in the median, but by 19 to 28 in copper, TiN and AuAl₂, and in an earlier test by 38 in VN."}, "notes": ["The spectrum is that of independent particles, without local fields or spin–orbit coupling. The free electrons' damping isn't calculated, but taken as 0.1 eV. The transitions between bands are smeared by 0.1 eV, and their lifetimes, which would smooth peaks and dips, are left out.", "A reflectance is a flat surface's at normal incidence, and the colour is that of its mirror reflection in daylight. They and ε are means over polarisations. The film is free-standing and has that mean ε, and the sunlight is AM1.5G. The sphere is far smaller than the wavelength, and a value for a range is a mean over photon energy.", "The lowest plasmon is taken as the first energy at which ε₁ rises through zero with an ε₂ under 2, or under 5 if that zero is sharp. The strongest peak of energy loss can lie far higher. Over 8 eV ε₁ often grazes zero, so the plasmon can be many eV wide, and another zero could have counted. Its energy hasn't been tested against measurement."], "structure": {"cell": {"a": 3.303, "b": 11.174, "c": 11.669}, "sites": [["Hf", "4a", 0, 0, 0], ["Hf", "4c", 0, 0.4176, 0.25], ["Hf", "8f", 0, 0.2592, 0.6041], ["Ag", "4c", 0, 0.1134, 0.25], ["N", "8f", 0, 0.3676, 0.0608]], "relaxed_in": "r²SCAN", "starting_structure": "a guess, made by putting other elements into a known structure and scaling its cell"}, "values": {"unscreened_plasma_energy_of_free_electrons_eV": 3.26, "least_unscreened_plasma_energy_over_polarisations_eV": 2.48, "polarisation_of_plasmon_and_onset": "along a", "lowest_plasmon_eV": 16.08, "interband_onset_eV": null, "reflectance_percent": {"450 nm": 47, "550 nm": 47, "633 nm": 49, "650 nm": 50}, "permittivity_at_633_nm": {"ε1": 1.6, "ε2": 17}, "interband_ε2": {"0.5 eV": 28, "0.75 eV": 35, "1 eV": 32, "1.25 eV": 27, "1.5 eV": 20, "2 eV": 16, "3 eV": 11, "5 eV": 7.0}, "colour_CIELAB": {"L*": 74, "a*": 1, "b*": 1, "C*": 2}, "sunlight_absorbed_by_an_opaque_piece_percent": 48, "daylight_through_a_10_nm_film_percent": 29, "width_of_hyperbolic_range_eV": 0.0, "absorption_of_a_small_sphere_in_water_um2_per_um3": {"400 to 700 nm": 17, "700 to 1350 nm": 5.5}, "mean_interband_ε2_from_800_to_2500_nm": 29}, "ground_state": {"method": "r²SCAN", "program": "dft", "energy_above_hull_meV_per_atom": 60, "magnetic_order": "none"}, "notes_on_the_results": {"notes": ["The free electrons' plasma energy is 3.26 eV (4.0 along a, 3.1 along b and 2.5 along c). The plasmon is given for light polarised along a, where the crystal conducts best. That polarisation's ε₁ first rises through zero at 0.78 eV, but with an ε₂ of 36 that is too damped to count as a plasmon. The lowest zero that is sharp, or has little loss, is the plasmon at 16.08 eV.", "Up to 8 eV, the mean ε₂ of the transitions between bands has a local peak of 35 at 0.8 eV. For light polarised along a, the ε₂ of the transitions between bands is already over 1 at 0.3 eV, the lowest energy that is looked at, so no onset is given. A clear window, in which it stays under 1 just above the plasmon, is looked for only where the plasmon lies under 5 eV.", "At 633 nm, by axis, ε is −1.8 + 16i along a, 1.1 + 19i along b and 5.6 + 14i along c. Depending on the polarisation, it reflects 53% along a, 52% along b and 44% along c, a contrast of 9 points.", "The absorption of a small sphere of it in water has no strong, clear peak between 0.5 and 5 eV, but rises to 47 μm² per μm³ by 5 eV. The sphere's plasmon needs ε₁ near −3.5 and a small ε₂.", "From 0.93 eV to 3.71 eV, ε₁ is negative for one polarisation and positive for another, and that is the widest of several such stretches. But to count as hyperbolic it has to be larger in size than ε₂ in both, and no such range is 0.05 eV wide. Within that stretch it comes nearest at 1.44 eV, where ε is −7.8 + 27i along a, 1.2 + 20i along b and 7.6 + 18i along c."]}, "run_times": {"this_property": ["r²SCAN single point with independent-particle optics (14 atoms, 324 k-points, 241 bands, k·p interpolation between the k-points): 4.5 min on 4 vCPUs (Intel Xeon)."]}}